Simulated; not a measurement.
{"formula": "Ag6AuIn", "space_group": "P-6m2", "property": "plasma frequency and Fermi velocity", "method": {"name": "r²SCAN", "program": "The DFT code and BoltzTraP2 26.3.1", "known_error": "In our tests on 28 metals, its plasma frequencies missed the measured ones by 13% in the median and were mostly too high, most of all in the magnets Fe and FeSn, at 1.7 and 2.6 times the measured."}, "notes": ["BoltzTraP2 interpolated the bands from 1920 irreducible k-points. The sums over the Fermi surface are at 300 K, without spin–orbit coupling. The plasma frequency is Drude's, unscreened. All electrons are taken to have one mean free path λ, which isn't calculated. Correlations that make electrons heavier are left out."], "values": {"plasma_frequency_eV": 6.77, "rms_fermi_velocity_1e5_m_per_s": 11.2, "resistivity_times_mean_free_path_1e-16_ohm_m2": 12.8, "lowest_plasma_frequency_eV": 6.27, "highest_plasma_frequency_eV": 7.66, "resistivity_times_mean_free_path_along_best_axis_1e-16_ohm_m2": 10.1, "resistivity_times_mean_free_path_along_worst_axis_1e-16_ohm_m2": 14.7}, "structure": {"cell": {"a": 5.864, "c": 4.781}, "sites": [["Ag", "3j", 0.5016, 0.4984, 0], ["Ag", "3k", 0.8326, 0.1674, 0.5], ["Au", "1a", 0, 0, 0], ["In", "1d", "1/3", "2/3", 0.5]], "relaxed_in": "r²SCAN", "starting_structure": "a calculated one from the Alexandria database"}, "ground_state": {"method": "r²SCAN", "program": "dft", "energy_above_hull_meV_per_atom": 20, "magnetic_order": "none"}, "notes_on_the_results": {"notes": ["The plasma frequency is 6.27 eV in the ab plane and 7.66 along c, with a root mean square of 6.77. On their own k-mesh, these sums have 0.25 states per eV and atom at the Fermi level.", "The resistivity times λ is 14.7 × 10⁻¹⁶ Ω m² in the ab plane and 10.1 along c, with a harmonic mean of 12.8."]}, "run_times": {"this_property": ["r²SCAN single point with band energies, 2 runs (8 atoms, 392 k-points): 21 s (bands at 60 k-points) and 29 s (bands at 128 k-points) on 4 vCPUs (AMD EPYC).", "r²SCAN single point with band energies, 8 runs (8 atoms, 392 k-points): from 16 s (bands at 300 k-points) to 26 s (bands at 960 k-points) on 16 vCPUs, summing to 3.0 min.", "BoltzTraP2, band interpolation and Boltzmann transport, 5 runs (8 atoms, 5 bands): from 8 s (300 irreducible k-points) to 41 s (1,920 irreducible k-points) on 4 vCPUs (AMD EPYC), summing to 83 s.", "Together these used 56 vCPU-minutes."]}}